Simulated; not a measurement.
{"formula": "CeYO2S", "space_group": "P3m1", "property": "band gap", "method": {"name": "HSE06, without phonons or spin–orbit coupling", "program": "dft", "known_error": "We have no test on such magnets, and in our tests on 44 magnetic insulators of 3d metals HSE06 missed the measured gap by 0.7 eV on average."}, "notes": ["The least direct gap is taken within one spin.", "The remaining notes are on the crystal's structure and ground state.", "r²SCAN leaves the 4f electron of trivalent Ce at the Fermi level, which can make an insulator a metal. A partly filled 4f shell has several states in r²SCAN, and a calculation can end in one that is up to 0.1 eV per atom above the lowest.", "r²SCAN can choose the wrong magnetic order, or give one to a crystal that really has none."], "caution": "The crystal's structure or ground state is in some doubt; see the notes after the results.", "values": {"band_gap_eV": 2.67, "gap_type": "indirect", "valence_top_at": "H", "conduction_bottom_at": "K", "least_direct_gap_eV": 2.7, "least_direct_gap_at": "K"}, "structure": {"cell": {"a": 3.897, "c": 6.74}, "sites": [["Ce", "1a", 0, 0, 0], ["Y", "1b", "1/3", "2/3", 0.4357], ["O", "1a", 0, 0, 0.3562], ["O", "1b", "1/3", "2/3", 0.0993], ["S", "1c", "2/3", "1/3", 0.7093]], "relaxed_in": "r²SCAN", "starting_structure": "a calculated one from the Open Quantum Materials Database"}, "ground_state": {"method": "r²SCAN", "program": "dft", "energy_above_hull_meV_per_atom": 22, "band_gap_eV": 0.47, "magnetic_order": "ferromagnetic", "kind_of_order_is_decided_in_this_method": false}, "notes_on_the_results": {"notes": ["Both edges belong to the majority spin.", "The remaining notes are on the crystal's structure and ground state.", "The magnetic order is undecided, since the lowest states are too close to rank with confidence.", "The gap depends on the order: in r²SCAN and on the same k-points, another state, with opposed spins and no net moment, has a gap that is 0.07 eV wider."]}, "run_times": {"this_property": ["HSE06 single point with band energies (5 atoms, 81 k-points, bands at 4 k-points, spin-polarised): 62 s on 16 vCPUs (Intel Xeon)."]}}